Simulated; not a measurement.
{"formula": "LaRh", "space_group": "Cmcm", "property": "relaxed structure and ground state", "method": {"name": "vdW-DF2", "program": "VASP 6.6.1", "in_general": "The crystal is relaxed with density functional theory in VASP, a plane-wave PAW code, using vdW-DF2, a nonlocal van der Waals functional, with spin. DFT starts from a learned potential's guess (PET-MAD or PET-OMat) where that lies near the starting structure, and from the starting structure too where the guess goes far. A few collinear magnetic orders are tried wherever a moment survives, and the relaxation keeps the starting symmetry unless such an order lowers it. All this is at 0 K, for perfectly ordered crystals, without zero-point energy, spin–orbit coupling or a Hubbard U. VASP gives the energies, forces and stresses, and our own optimiser moves the atoms and the cell, with the stress corrected for the finite cutoff."}, "structure": {"cell": {"a": 4.101, "b": 11.635, "c": 4.427}, "sites": [["La", "4c", 0, 0.1379, 0.25], ["Rh", "4c", 0, 0.4065, 0.25]], "relaxed_in": "vdW-DF2", "starting_structure": "a calculated one from the Materials Project", "before_relaxation": {"space_group": "Cmcm", "cell": {"a": 3.965, "b": 11.485, "c": 4.148}, "sites": [["La", "4c", 0, 0.1386, 0.25], ["Rh", "4c", 0, 0.4116, 0.25]]}}, "values": {"volume_Å3_per_atom": 26.4, "density_g_per_cm3": 7.61, "formation_energy_eV_per_atom": -0.922, "band_gap_eV": 0.0, "magnetic_order": "none"}, "notes_on_the_results": {"notes": ["Relaxed LaRh: space group Cmcm, 4 atoms in the primitive cell, 26.40 Å³ per atom, 7.61 g/cm³", "Neighbours: La has 7 Rh (4 at 3.06, 1 at 3.13 and 2 at 3.38 Å) and 8 La (2 at 3.90, 4 at 3.99 and 2 at 4.10 Å). Rh has 7 La (4 at 3.06, 1 at 3.13 and 2 at 3.38 Å) and 2 Rh at 3.10 Å.", "Formation energy: −0.922 eV per atom, from double hcp La (space group P6_3/mmc) and fcc Rh (space group Fm-3m).", "Magnetism: no moments. No lower state came from starting with parallel spins.", "Band gap (vdW-DF2): none, as the valence and conduction bands overlap, by at least 0.43 eV. The density of states at the Fermi level, averaged over about 0.1 eV, is 0.29 per eV per atom."]}, "run_times": {"this_calculation": ["VASP, vdW-DF2 single point, 3 runs (4 atoms, light settings): from 47 s (216 k-points) to 89 s (216 k-points, spin-polarised) on 16 vCPUs (AMD EPYC), summing to 3.2 min.", "The learned potential PET-OMat, finite-difference Hessian to precondition DFT's relaxation, 2 runs (4 atoms): 8 to 9 s each on 4 vCPUs (Intel Xeon).", "VASP, vdW-DF2 relaxation, 2 runs (4 atoms): 4.5 min (200 k-points, 6 steps) and 7.5 min (1,050 k-points, 4 steps) on 16 vCPUs (AMD EPYC).", "VASP, vdW-DF2 single point with band energies (4 atoms, 400 k-points, bands at 904 k-points): 7.0 min on 16 vCPUs (AMD EPYC).", "Together these used 5.9 vCPU-hours."]}}